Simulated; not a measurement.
{"formula": "Ag3O4", "space_group": "P2_1/c", "property": "magnetic moments under pressure", "method": {"name": "r²SCAN, from cells of slightly less and more volume with the shape and atoms relaxed, at 0 K", "program": "dft", "known_error": "In our tests of r²SCAN on three strongly magnetic metals, the net moment's fall with pressure was within 12% of the measured one in two of them, but three times too small in YFe₂, and in 29 crystals whose d ln m/d ln V was 1 or more, another meta-GGA found no magnetic order in half, and typically differed by a factor of two in the rest."}, "notes": ["The remaining notes are on the crystal's structure and ground state.", "Without a U, r²SCAN can turn an insulating oxide or halide with moments into a metal.", "r²SCAN can give a metal moments that are too large, or that the real one lacks, and can choose the wrong order."], "caution": "The crystal's structure or ground state is in some doubt; see the notes after the results.", "structure": {"cell": {"a": 3.629, "b": 9.211, "c": 5.679, "beta": 105.58}, "sites": [["Ag", "2a", 0, 0, 0], ["Ag", "4e", 0.2857, 0.1411, 0.5489], ["O", "4e", 0.0472, 0.19, 0.8291], ["O", "4e", 0.476, 0.0466, 0.2732]], "relaxed_in": "r²SCAN", "starting_structure": "a measured one from the Crystallography Open Database"}, "values": {"log_moment_slope_with_log_volume": -2.12, "hydrostatic_bulk_modulus_GPa": 71.3}, "ground_state": {"method": "r²SCAN", "program": "dft", "energy_above_hull_meV_per_atom": 45, "magnetic_order": "ferromagnetic", "kind_of_order_is_decided_in_this_method": false}, "notes_on_the_results": {"notes": ["With 2% less and more volume (steps of 0.02 in ln V), and the shape and atoms relaxed, in the same magnetic order, the pressure changes by +1.54 and −1.32 GPa, which is a bulk modulus of 71.3 GPa. Each 1% of volume changes a by 0.83%, b by 0.03% and c by 0.10%, and the angles too.", "The integral of the spin density's size, which is 0.10 μB per atom, changes by +3.24% when squeezed and by −5.22% when stretched, so d ln m/d ln V is −2.12. The net moment changes by +0.021 and −0.034 μB per formula unit.", "The remaining notes are on the crystal's structure and ground state.", "The magnetic order is undecided, since the lowest states are too close to rank with confidence."]}, "run_times": {"this_property": ["r²SCAN relaxation in a fixed cell, 7 runs (14 atoms, 462 k-points, spin-polarised): from 52 s (3 steps) to 70 s (4 steps) on 16 vCPUs (AMD EPYC), summing to 7.1 min."]}}